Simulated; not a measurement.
{"formula": "Na2Cu2ZrS4", "space_group": "C2/m", "property": "point defect", "of": {"defect": "N on S's site", "site": ["S", "4i", 0.4891, 0, 0.2469]}, "method": {"name": "HSE06 supercell at one k-point, with the atoms held where r²SCAN left them after a search in PBEsol, and corrected for its size", "program": "VASP 6.6.1, with our DFT code for the band gap and the permittivities, and pydefect 0.10.1 for the correction"}, "notes": ["Only the nearest neighbours are listed, so longer bonds may be left out.", "The remaining notes are on the crystal's structure and ground state.", "r²SCAN puts Cu's and Ag's filled d levels too high, so such a compound's gap is typically 0.6 to 1.1 eV too narrow, and can close."], "caution": "Some of these results are doubtful; see the notes after them.", "values": {"host_band_gap_eV": 0.73, "stable_charges": [0, -1], "further_charges_may_be_stable": true, "transition_levels": [{"charges": "0/-1", "above_valence_band_eV": null, "below_conduction_band_eV": null}]}, "structure": {"cell": {"a": 13.676, "b": 3.728, "c": 7.068, "beta": 112.45}, "sites": [["Na", "4i", 0.138, 0, 0.5591], ["Cu", "4i", 0.32, 0, 0.0116], ["Zr", "2a", 0, 0, 0], ["S", "4i", 0.2045, 0, 0.2008], ["S", "4i", 0.4891, 0, 0.2469]], "relaxed_in": "r²SCAN", "starting_structure": "a calculated one from the Materials Project"}, "ground_state": {"method": "r²SCAN", "program": "our DFT code", "energy_above_hull_meV_per_atom": 1, "magnetic_order": "none"}, "notes_on_the_results": {"notes": ["Charges from +1 to −1 were calculated, in a supercell of 54 atoms whose images lie 9.5 Å apart. There, at one mean-value k-point, away from Γ, VASP relaxed eleven defect structures with PBEsol, and then, with r²SCAN, the best at each charge that the defect held. A relaxation stops, often at its first step in the second functional, once it is predicted to gain under 4 meV more in the first or 8 meV in the second, and that gain is counted. One that runs out of steps may have up to 50 meV left. The size correction (after Kumagai and Oba) uses a static permittivity of 12 to 33 by axis, from our DFT code's perturbation theory with r²SCAN. That functional gives this crystal a direct gap of only 0.11 eV, so the permittivity is a rough one, from a coarse k-mesh that avoids the points of high symmetry. Of two sites it is on the one that is lowest at a charge of −1, by 0.94 eV in PBEsol. Its other charges were started only there, and on another site its levels may differ.", "VASP then ran HSE06 on two of the defect's structures and on the perfect cell, with the atoms held. Those are the states that were stable in r²SCAN or might become so, and the hybrid hasn't tested any other charge. The valence-band top is the perfect cell's highest level, moved by r²SCAN's step from its k-point to the true top, and the gap of 0.7 eV is HSE06's by our DFT code.", "As the Fermi level rises through the gap, the defect's charge goes from 0 to −1. (0/−1) isn't settled: at a charge of 0, not every starting structure settled in the search for a distortion that traps its hole. It isn't known whether the defect can turn positive.", "Counting from the valence-band top, the study from r²SCAN's energies, in the same gap, has (0/−1) not settled.", "At a charge of −1, it has 2 Zr at 2.02 Å and 1 Cu at 2.04 Å, where S had 1 Cu at 2.27 Å, 2 Zr at 2.60 Å and 2 Na at 3.01 Å (of which 2 Na are now 3.35 Å away), and lies 0.5 Å off the site.", "In HSE06 some of the charge is in a band at a charge of 0, so that state is left out.", "These further numbers aren't settled. A state at a charge of 0 isn't counted, since some of the charge is in a band. If it is counted, then by HSE06's own states, at 0 and −1, (0/−1) lies 0.11 eV above the valence-band top. The energy of so spread a hole depends on the cell. At its one k-point, the perfect crystal's highest filled level lies 0.11 eV below the valence-band top, and the hole gains up to 0.13 eV by exchange with itself."], "on_the_method": {"known_error": "Only two deep acceptors' levels were checked, which were 0.06 and 0.13 eV deeper than measured."}}, "run_times": {"this_property": ["Our DFT code, r²SCAN single point (9 atoms, 60 k-points): 8 s on 4 vCPUs (Intel Xeon).", "Our DFT code, HSE06 single point with band energies, 2 runs (9 atoms, 108 k-points): 36 s (bands at 1 k-point) and 93 s (bands at 5 k-points) on 16 vCPUs.", "Our DFT code, HSE06 single point (9 atoms, 108 k-points): 43 s on 16 vCPUs (Intel Xeon).", "Our DFT code, r²SCAN single point with band energies (9 atoms, 108 k-points, bands at 4 k-points): 11 s on 4 vCPUs (Intel Xeon).", "Our DFT code, r²SCAN DFPT permittivity and Born charges with their ground state (9 atoms, 60 k-points): 48 s on 16 vCPUs (AMD EPYC).", "Our DFT code, r²SCAN DFPT Γ-point phonons with their ground state (9 atoms, 60 k-points): 7.0 min on 16 vCPUs (Intel Xeon).", "pydefect, finite-size charge corrections, 11 runs: 2 to 4 s each on 4 vCPUs, summing to 34 s.", "Its runs, timed or not, include those on the perfect crystal, and the semilocal search for the defect's structures."]}}